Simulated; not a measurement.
{"material": "amorphous SiO₂/largely crystalline HfO₂ with an oxide layer of Pm", "family": "dipole layers between amorphous silica and largely crystalline hafnia", "design": {"dopant": "Pm", "codopant": null, "share": 50}, "added_cations_1e14_per_cm2": {"Pm": 7.26}, "method": "Learned potentials made this structure. NEP89 quenched the two films, and PET-MAD relaxed them, and then, with every mass set to 25 u, melted the middle of the stack at 5000 K, held it at 3200 K for 4.5 ps, cooled it to 1400 K in 9 ps and then to 100 K, and relaxed it. r²SCAN in our DFT code at 500 eV (PAW, Γ point, dipole correction) then relaxed it for up to 12 steps, towards 0.12 eV/Å. Atoms tagged 0 stayed where the potentials put them, and those tagged 2 moved as one body. The undoped stacks' and crystalline oxides' values were calculated beforehand in our DFT code, with the same PAW files. A threshold shift is the vacuum step of a blank, which is the same stack with a layer of HfO₂, less this stack's. The learned potential is poor for open 4f shells, so it melted La in place of Pm, and only the DFT relaxation tells the two apart. There Pm is trivalent, with its 4f electrons held in the core, so their levels are left out of the gap.", "check_against_measurements": "This method missed its check: for six elements, differences between mean shifts were 0.32 V off, where 0.25 was allowed and predicting no change gives 0.44. That supports a large change's direction, and not its size. The other quantities are unchecked. No measured shift was compared for Pm.", "limits": "There is no silicon channel, gate metal or fixed charge, and the layer was put at the interface by hand. The potentials have no explicit long-range electrostatics. PET-MAD's energies favour large dipoles more than r²SCAN's do, so it probably exaggerates differences between layers. The slab's free faces can set its gap. The melt's height is fixed by an assumed volume for each oxide, which the added thickness mostly repeats.", "note": "This is one small glass. Its step scatters from glass to glass by 0.6 to 1.2 V, depending on the layer, so only the mean of many is a prediction. A state's shares are as our DFT code divides it among the atoms, and another division would give other shares.", "caution": "Some of these results are doubtful; see the notes after them.", "zero_of_the_shifts": "The blank only adds HfO₂ to HfO₂, which should shift nothing, yet its vacuum step lies 0.26 ± 0.05 V from that of the stack with no layer, for an unknown cause. So the zero of these shifts is unsure by about that much, and those from the blank were mostly more negative than the measured ones.", "threshold_shift_of_all_cells_V": {"mean": -0.532, "standard_error": 0.08, "cells": 127, "mean_from_the_stack_with_no_layer": -0.267}, "r2SCAN": {"vacuum_step_hafnia_less_silica_eV": -1.789, "slab_gap_eV": 4.204, "highest_filled_state_shares": {"Si": 0.0, "O": 0.95, "Hf": 0.04, "Pm": 0.02}, "lowest_empty_state_shares": {"Si": 0.0, "O": 0.41, "Hf": 0.58, "Pm": 0.01}, "threshold_shift_V": -0.612, "largest_force_left_eV_per_angstrom": 0.055, "dopants": {"Pm": {"effective_coordination_number": 5.49, "oxygen_bond_angstrom": 2.365, "share_of_its_oxygens_on_Si": 0.5, "share_of_its_oxygens_on_Hf": 0.66}}, "Si_O_Si_bridges": 40, "oxygens_on_one_Si": 16, "O_O_bonds": 0}, "structure_from_the_learned_potentials": {"cell_angstrom": [10.5, 10.5, 29.0], "elements": "Si O O O O O Si Si Si O O Si O O O O Si O Si O O Si Si O O O Si O O Si O O Si Si O Si O Si O O Si Si Si O O O O O Si O O O O O O O O O Si O O O Si O Si O Si O O O Si O Hf Hf Hf O O O O O O O O O O O O Hf Hf Hf O O Hf Hf Hf O Hf Hf O Hf Hf O O O O O Hf O O O Hf Hf O Hf O O O Hf O Hf O O O O O O O O Hf O O O O O O Hf Hf Hf O Hf O O O O Pm Pm Pm Pm O O O O Pm O O Pm O Pm O O O O O Pm", "tags": "11100010111010010101100000010100011110001100100101010010101101101001010122221122211221111112112221212121112211112111221221111222221221212221112211111111111111111111", "positions_angstrom": [[7.655, 5.437, 10.909], [8.769, 5.322, 9.712], [4.373, 0.195, 9.586], [1.648, 9.165, 5.417], [3.771, 7.743, 5.039], [7.476, 1.032, 5.68], [0.682, 2.616, 12.545], [8.667, 5.42, 8.093], [7.03, 9.412, 14.266], [1.715, 1.386, 12.054], [6.149, 4.768, 10.539], [5.131, 8.196, 5.826], [0.294, 9.723, 12.471], [7.151, 5.95, 7.974], [3.136, 3.356, 6.983], [4.853, 6.418, 12.184], [9.757, 3.975, 6.071], [8.166, 4.532, 12.111], [4.71, 3.02, 6.955], [6.841, 3.89, 15.105], [1.818, 4.402, 9.135], [0.182, 9.459, 6.033], [2.316, 7.725, 5.736], [6.136, 0.165, 7.703], [9.752, 8.157, 5.696], [8.655, 4.036, 7.26], [6.038, 0.501, 6.143], [2.52, 9.612, 11.127], [9.465, 2.635, 5.266], [1.932, 4.796, 10.736], [4.958, 1.707, 6.017], [1.26, 6.576, 5.316], [10.224, 6.617, 5.881], [3.982, 9.34, 10.383], [5.39, 3.867, 12.799], [4.915, 4.887, 11.601], [5.044, 3.107, 17.63], [5.891, 5.716, 6.985], [1.317, 1.88, 8.284], [0.708, 3.971, 6.788], [5.609, 1.158, 8.972], [5.369, 3.664, 14.441], [0.189, 0.71, 8.443], [9.818, 6.382, 7.452], [7.228, 7.012, 11.214], [0.458, 9.828, 7.609], [9.933, 0.17, 5.318], [6.67, 1.425, 10.129], [9.016, 1.282, 6.034], [0.883, 3.784, 11.479], [6.062, 6.858, 5.811], [0.245, 0.31, 10.019], [9.345, 1.273, 7.654], [4.539, 5.926, 7.876], [3.681, 7.913, 9.64], [2.402, 7.455, 7.346], [0.685, 7.715, 15.321], [9.585, 5.311, 5.143], [1.15, 0.022, 11.344], [1.68, 6.258, 11.32], [4.741, 8.423, 7.397], [6.489, 8.048, 13.509], [0.782, 6.528, 16.392], [5.104, 2.772, 8.499], [5.958, 7.626, 12.033], [5.697, 9.625, 5.32], [1.774, 3.389, 7.853], [2.216, 5.822, 16.266], [5.662, 4.224, 6.385], [3.498, 4.378, 11.085], [3.788, 7.325, 8.153], [5.186, 8.924, 11.412], [4.461, 4.47, 23.521], [7.962, 9.722, 23.539], [6.211, 1.805, 22.424], [7.961, 0.69, 22.147], [5.815, 4.611, 19.932], [7.999, 2.475, 18.342], [6.213, 8.428, 23.908], [4.462, 3.217, 21.936], [7.965, 8.472, 21.954], [1.414, 9.486, 18.025], [2.698, 7.131, 20.259], [6.209, 5.617, 23.953], [6.208, 0.371, 23.96], [0.635, 4.311, 18.244], [4.987, 2.102, 14.614], [4.574, 6.309, 19.372], [7.972, 8.229, 19.776], [7.664, 3.762, 19.866], [6.228, 7.193, 20.312], [4.461, 0.689, 22.139], [9.747, 5.776, 18.636], [0.65, 3.048, 19.777], [4.461, 9.724, 23.536], [0.961, 0.691, 22.14], [0.961, 4.471, 23.526], [8.12, 0.746, 19.451], [4.464, 8.469, 21.952], [3.503, 4.334, 16.919], [7.96, 4.47, 23.524], [6.695, 9.847, 19.991], [2.711, 0.374, 23.957], [2.445, 2.687, 16.571], [7.913, 0.008, 17.626], [9.587, 1.881, 20.384], [2.713, 7.06, 22.433], [9.708, 3.178, 23.899], [9.488, 9.648, 19.572], [1.1, 2.916, 14.062], [4.567, 2.952, 19.606], [4.636, 9.644, 20.069], [9.714, 8.43, 23.91], [1.197, 8.431, 19.756], [0.513, 0.326, 15.251], [2.567, 9.945, 20.135], [7.962, 5.945, 22.141], [9.71, 1.808, 22.428], [3.124, 9.079, 14.196], [9.713, 7.061, 22.434], [2.713, 5.618, 23.954], [3.409, 4.635, 18.996], [5.008, 6.143, 17.404], [9.786, 7.178, 20.257], [2.58, 2.258, 20.106], [2.712, 3.178, 23.892], [0.957, 3.218, 21.942], [9.712, 0.373, 23.961], [2.711, 1.807, 22.422], [7.961, 3.218, 21.939], [4.441, 8.351, 18.642], [9.711, 5.618, 23.954], [0.963, 5.943, 22.14], [9.574, 4.479, 20.191], [0.962, 8.468, 21.952], [9.495, 0.374, 13.975], [0.961, 9.725, 23.535], [6.212, 7.06, 22.432], [6.21, 3.176, 23.893], [2.441, 0.687, 18.356], [6.422, 2.048, 20.32], [7.911, 5.033, 18.252], [4.463, 5.943, 22.135], [2.711, 8.43, 23.906], [3.961, 8.45, 16.242], [2.8, 1.022, 14.657], [7.352, 2.371, 12.028], [1.679, 7.803, 13.095], [8.733, 1.672, 15.27], [9.918, 5.589, 16.378], [8.58, 9.151, 14.793], [0.639, 1.638, 18.276], [7.116, 5.853, 16.38], [4.379, 4.724, 15.109], [6.008, 9.649, 15.488], [9.812, 9.355, 16.938], [9.704, 1.89, 12.504], [6.604, 1.545, 16.451], [4.458, 0.866, 19.054], [0.677, 7.153, 17.967], [7.372, 0.185, 13.286], [8.351, 7.518, 17.944], [3.411, 0.101, 16.67], [0.042, 2.939, 16.278]]}, "structure_after_r2SCAN": {"cell_angstrom": [10.5, 10.5, 29.0], "elements": "Si O O O O O Si Si Si O O Si O O O O Si O Si O O Si Si O O O Si O O Si O O Si Si O Si O Si O O Si Si Si O O O O O Si O O O O O O O O O Si O O O Si O Si O Si O O O Si O Hf Hf Hf O O O O O O O O O O O O Hf Hf Hf O O Hf Hf Hf O Hf Hf O Hf Hf O O O O O Hf O O O Hf Hf O Hf O O O Hf O Hf O O O O O O O O Hf O O O O O O Hf Hf Hf O Hf O O O O Pm Pm Pm Pm O O O O Pm O O Pm O Pm O O O O O Pm", "tags": "11100010111010010101100000010100011110001100100101010010101101101001010122221122211221111112112221212121112211112111221221111222221221212221112211111111111111111111", "positions_angstrom": [[7.674, 5.368, 10.868], [8.814, 5.317, 9.699], [4.44, 0.162, 9.638], [1.648, 9.165, 5.417], [3.771, 7.743, 5.039], [7.476, 1.032, 5.68], [0.711, 2.49, 12.445], [8.667, 5.42, 8.093], [7.057, 9.306, 14.081], [1.777, 1.268, 11.997], [6.188, 4.758, 10.394], [5.131, 8.196, 5.826], [0.312, 9.608, 12.365], [7.151, 5.95, 7.974], [3.136, 3.356, 6.983], [4.91, 6.23, 12.162], [9.757, 3.975, 6.071], [8.152, 4.437, 12.06], [4.71, 3.02, 6.955], [6.641, 3.653, 14.901], [1.785, 4.419, 9.101], [0.182, 9.459, 6.033], [2.316, 7.725, 5.736], [6.136, 0.165, 7.703], [9.752, 8.157, 5.696], [8.655, 4.036, 7.26], [6.038, 0.501, 6.143], [2.541, 9.52, 11.066], [9.465, 2.635, 5.266], [1.954, 4.744, 10.697], [4.958, 1.707, 6.017], [1.26, 6.576, 5.316], [10.224, 6.617, 5.881], [4.033, 9.285, 10.39], [5.428, 3.592, 12.534], [4.961, 4.746, 11.455], [4.979, 2.76, 17.259], [5.891, 5.716, 6.985], [1.317, 1.88, 8.284], [0.708, 3.971, 6.788], [5.639, 1.162, 8.985], [5.223, 3.345, 14.156], [0.189, 0.71, 8.443], [9.818, 6.382, 7.452], [7.271, 6.945, 11.225], [0.458, 9.828, 7.609], [9.933, 0.17, 5.318], [6.72, 1.453, 10.114], [9.016, 1.282, 6.034], [0.944, 3.7, 11.444], [6.062, 6.858, 5.811], [0.258, 0.263, 9.993], [9.345, 1.273, 7.654], [4.539, 5.926, 7.876], [3.728, 7.868, 9.645], [2.402, 7.455, 7.346], [0.452, 7.344, 14.977], [9.585, 5.311, 5.143], [1.193, -0.073, 11.269], [1.69, 6.198, 11.278], [4.741, 8.423, 7.397], [6.415, 7.882, 13.529], [0.638, 6.154, 16.037], [5.104, 2.772, 8.499], [5.95, 7.48, 12.009], [5.697, 9.625, 5.32], [1.774, 3.389, 7.853], [2.033, 5.396, 15.905], [5.662, 4.224, 6.385], [3.519, 4.312, 10.956], [3.788, 7.325, 8.153], [5.206, 8.811, 11.429], [4.416, 4.084, 23.144], [7.916, 9.336, 23.162], [6.166, 1.419, 22.047], [7.916, 0.304, 21.77], [5.747, 4.27, 19.581], [7.982, 2.268, 17.961], [6.168, 8.042, 23.531], [4.417, 2.831, 21.559], [7.92, 8.085, 21.577], [1.361, 9.158, 17.691], [2.664, 6.763, 19.868], [6.164, 5.231, 23.577], [6.163, -0.015, 23.583], [0.627, 3.95, 17.916], [4.924, 1.762, 14.309], [4.545, 5.964, 18.935], [7.914, 7.862, 19.369], [7.61, 3.446, 19.546], [6.153, 6.877, 19.929], [4.416, 0.303, 21.762], [9.74, 5.388, 18.336], [0.609, 2.671, 19.433], [4.416, 9.338, 23.159], [0.916, 0.305, 21.763], [0.916, 4.085, 23.149], [8.113, 0.424, 18.997], [4.419, 8.083, 21.576], [3.368, 3.972, 16.566], [7.915, 4.083, 23.148], [6.687, 9.504, 19.499], [2.666, -0.012, 23.58], [2.395, 2.244, 16.371], [8.05, -0.124, 17.127], [9.527, 1.511, 20.024], [2.668, 6.674, 22.056], [9.663, 2.792, 23.522], [9.416, 9.284, 19.141], [1.074, 2.694, 13.986], [4.53, 2.596, 19.224], [4.608, 9.266, 19.688], [9.669, 8.044, 23.533], [1.18, 8.08, 19.379], [0.409, 0.162, 15.137], [2.55, 9.569, 19.793], [7.917, 5.559, 21.764], [9.666, 1.422, 22.051], [3.061, 8.872, 14.022], [9.668, 6.675, 22.057], [2.668, 5.232, 23.577], [3.369, 4.305, 18.619], [5.036, 5.812, 16.975], [9.727, 6.822, 19.885], [2.538, 1.901, 19.737], [2.668, 2.792, 23.515], [0.912, 2.832, 21.565], [9.667, -0.013, 23.584], [2.666, 1.421, 22.046], [7.916, 2.832, 21.562], [4.373, 8.025, 18.218], [9.666, 5.232, 23.577], [0.918, 5.556, 21.763], [9.563, 4.101, 19.877], [0.917, 8.082, 21.575], [9.486, 0.234, 13.77], [0.916, 9.338, 23.158], [6.167, 6.674, 22.056], [6.165, 2.79, 23.516], [2.395, 0.353, 18.01], [6.4, 1.703, 19.922], [7.833, 4.868, 18.081], [4.418, 5.557, 21.758], [2.666, 8.044, 23.529], [4.253, 8.333, 15.856], [2.748, 0.759, 14.483], [7.444, 2.272, 12.017], [1.529, 7.693, 12.965], [8.657, 1.678, 14.848], [9.776, 5.192, 16.094], [8.594, 9.018, 14.578], [0.546, 1.264, 17.97], [7.183, 5.558, 16.12], [4.075, 4.288, 14.7], [6.052, 9.682, 15.28], [9.806, 8.999, 16.651], [9.75, 1.754, 12.28], [6.64, 1.438, 16.102], [4.422, 0.508, 18.734], [0.57, 6.822, 17.588], [7.395, 0.007, 13.028], [8.237, 7.306, 17.472], [3.417, -0.222, 16.381], [0.0, 2.546, 16.06]]}, "notes_on_the_results": {"known_limit": "Where our DFT code holds a lanthanide's 4f shell in the core, it uses pslibrary's PAW files with an added f projector. That projector was set by agreement with VASP, so a repeat in VASP isn't wholly independent. "}, "run_times": ["melt and quench of 2 cells with the learned potential PET-MAD, 64 runs (164 atoms): 2,072 to 5,028 s each on 4 vCPUs (AMD EPYC, Intel Xeon).", "r²SCAN relaxation in our DFT code, 128 runs (164 atoms): 156 to 1,005 s each on 16 vCPUs (AMD EPYC, Intel Xeon).", "HSE06 single point in our DFT code, 4 runs (164 atoms): 430 to 716 s each on 16 vCPUs (AMD EPYC, Intel Xeon)."]}